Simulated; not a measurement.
{"formula": "CaV4O4(PO4)4", "space_group": "P-1", "property": "electric field gradients and quadrupole couplings", "method": {"name": "r²SCAN+U (U = 1 eV on V)", "program": "dft", "known_error": "In our tests on 74 crystals, none a known magnet or with a U, 83 quadrupole couplings lay typically 10% from the measured ones, but small ones can be far off, and in four salts with nearly degenerate d orbitals Fe's Mössbauer splittings were mostly 1.6 to 3 times too large."}, "notes": ["The gradients are for atoms at rest. Vzz is the tensor's principal value of largest size. A coupling is the size of eQVzz/h, for the isotope's tabulated quadrupole moment Q (Stone, IAEA, INDC(NDS)-0833, 2021). A site's number counts its element's sites in the structure's order.", "The gradients are those of the magnetic state, whose order, uneven filling of the orbitals or slight distortion can give a site a gradient or an asymmetry that the structure's symmetry forbids. Where it makes a site's atoms differ, the largest is given. An NQR line leaves out the hyperfine field of that order, which would split it.", "The remaining notes are on the crystal's structure and ground state.", "r²SCAN+U can choose the wrong magnetic order, or give one to a crystal that really has none.", "A U can give moments to a compound with one d electron that really has none, as it does the metal SrVO₃, and VO₂, whose ions really pair."], "caution": "Some of these results are doubtful; see the notes after them.", "values": {"sites": {"Ca": {"Vzz_1e21_V_per_m2": -4.89, "asymmetry": 0.72, "isotope": "43Ca", "quadrupole_coupling_size_MHz": 4.82, "highest_NQR_line_MHz": 0.976}, "V1": {"Vzz_1e21_V_per_m2": -7.36, "asymmetry": 0.31, "Vzz_axis": "towards a neighbouring O", "isotope": "51V", "quadrupole_coupling_size_MHz": 9.25, "highest_NQR_line_MHz": 1.96}, "V2": {"Vzz_1e21_V_per_m2": -16.1, "asymmetry": 0.36, "Vzz_axis": "towards a neighbouring O", "isotope": "51V", "quadrupole_coupling_size_MHz": 20.3, "highest_NQR_line_MHz": 4.29}, "V3": {"Vzz_1e21_V_per_m2": 4.36, "asymmetry": 0.92, "Vzz_axis": "at 58° to its shortest bond (to O)", "isotope": "51V", "quadrupole_coupling_size_MHz": 5.48, "highest_NQR_line_MHz": 1.07}, "P1": {"Vzz_1e21_V_per_m2": -1.52, "asymmetry": 0.68}, "P2": {"Vzz_1e21_V_per_m2": -1.05, "asymmetry": 0.05}, "O1": {"Vzz_1e21_V_per_m2": 1.87, "asymmetry": 0.18, "isotope": "17O", "quadrupole_coupling_size_MHz": 1.16, "highest_NQR_line_MHz": 0.345}, "O2": {"Vzz_1e21_V_per_m2": 9.63, "asymmetry": 0.19, "isotope": "17O", "quadrupole_coupling_size_MHz": 5.96, "highest_NQR_line_MHz": 1.78}, "O3": {"Vzz_1e21_V_per_m2": 2.35, "asymmetry": 0.1, "isotope": "17O", "quadrupole_coupling_size_MHz": 1.45, "highest_NQR_line_MHz": 0.435}, "O4": {"Vzz_1e21_V_per_m2": 9.55, "asymmetry": 0.09, "isotope": "17O", "quadrupole_coupling_size_MHz": 5.91, "highest_NQR_line_MHz": 1.77}, "O5": {"Vzz_1e21_V_per_m2": 9.55, "asymmetry": 0.45, "isotope": "17O", "quadrupole_coupling_size_MHz": 5.91, "highest_NQR_line_MHz": 1.71}, "O6": {"Vzz_1e21_V_per_m2": 9.48, "asymmetry": 0.33, "isotope": "17O", "quadrupole_coupling_size_MHz": 5.87, "highest_NQR_line_MHz": 1.73}, "O7": {"Vzz_1e21_V_per_m2": 10.4, "asymmetry": 0.17, "isotope": "17O", "quadrupole_coupling_size_MHz": 6.44, "highest_NQR_line_MHz": 1.92}, "O8": {"Vzz_1e21_V_per_m2": 9.51, "asymmetry": 0.09, "isotope": "17O", "quadrupole_coupling_size_MHz": 5.89, "highest_NQR_line_MHz": 1.76}, "O9": {"Vzz_1e21_V_per_m2": 11.3, "asymmetry": 0.18, "isotope": "17O", "quadrupole_coupling_size_MHz": 6.99, "highest_NQR_line_MHz": 2.08}, "O10": {"Vzz_1e21_V_per_m2": 9.32, "asymmetry": 0.07, "isotope": "17O", "quadrupole_coupling_size_MHz": 5.77, "highest_NQR_line_MHz": 1.73}}}, "structure": {"cell": {"a": 5.214, "b": 7.226, "c": 10.21, "alpha": 70.95, "beta": 76.1, "gamma": 69.73}, "sites": [["Ca", "1a", 0, 0, 0], ["V", "1b", 0, 0, 0.5], ["V", "1e", 0.5, 0.5, 0], ["V", "2i", 0.0746, 0.7043, 0.2836], ["P", "2i", 0.2963, 0.5777, 0.7097], ["P", "2i", 0.4239, 0.0364, 0.2193], ["O", "2i", 0.0062, 0.1946, 0.5736], ["O", "2i", 0.0951, 0.4948, 0.6732], ["O", "2i", 0.2233, 0.6487, 0.0965], ["O", "2i", 0.2211, 0.8073, 0.6377], ["O", "2i", 0.2476, 0.9404, 0.1753], ["O", "2i", 0.2603, 0.5446, 0.8692], ["O", "2i", 0.272, 0.0939, 0.7965], ["O", "2i", 0.3191, 0.0383, 0.3732], ["O", "2i", 0.4009, 0.2507, 0.1202], ["O", "2i", 0.4087, 0.5233, 0.3483]], "relaxed_in": "r²SCAN+U (U = 1 eV on V)", "starting_structure": "a calculated one from the Alexandria database"}, "ground_state": {"method": "r²SCAN+U", "program": "dft", "energy_above_hull_meV_per_atom": 81, "magnetic_order": "ferromagnetic", "kind_of_order_is_decided_in_this_method": false}, "notes_on_the_results": {"notes": ["By Löwdin's projections, V1's d orbitals hold 3.05 electrons, and dxy + dx²−y² − (dxz + dyz)/2 − dz² is −0.16, with z along the axis of Vzz; V2's d orbitals hold 3.05 electrons, and dxy + dx²−y² − (dxz + dyz)/2 − dz² is −0.33, with z along the axis of Vzz; V3's d orbitals hold 3.11 electrons, and dxy + dx²−y² − (dxz + dyz)/2 − dz² is +0.35, with z along the axis of Vzz. These counts move charge from anions to cations, so they compare only between sites with like neighbours, and to about 0.03 electron. A positive imbalance makes Vzz more positive, but uneven p orbitals, which aren't counted, often outweigh it.", "Where the asymmetry is near 1, Vzz's sign and axis say little.", "The remaining notes are on the crystal's structure and ground state.", "The magnetic order is undecided, since the lowest states are too close to rank with confidence.", "The electrons with a U may settle in several states, and this is the lowest that a search found in this cell."]}, "run_times": {"this_property": ["r²SCAN+U single point with electric field gradients (29 atoms, 120 k-points, spin-polarised): 93 s on 16 vCPUs (AMD EPYC).", "r²SCAN+U single point (29 atoms, 120 k-points, spin-polarised): 93 s on 16 vCPUs (AMD EPYC).", "Together these used 50 vCPU-minutes."]}}